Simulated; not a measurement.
{"formula": "PrCdGa", "space_group": "P-62m", "property": "electric field gradients and quadrupole couplings", "method": {"name": "r²SCAN", "program": "our DFT code", "known_error": "In our tests on 74 crystals, 83 quadrupole couplings of various elements lay typically 10% from the measured ones, and within 25% four times in five, though small ones can be far off."}, "notes": ["The gradients are for atoms at rest. Vzz is the tensor's principal value of largest size. A coupling is the size of eQVzz/h, for the isotope's tabulated quadrupole moment Q (Stone, IAEA, INDC(NDS)-0833, 2021). A site's number counts its element's sites in the structure's order.", "In our tests on five metals of lanthanides with 4f in the core, each relaxed in both codes, our DFT code's and VASP's gradients at atoms other than the lanthanide and Pt differed by up to a quarter, and small ones and their asymmetries by more.", "Any hyperfine field from the 4f moments of Pr is left out.", "The remaining notes are on the crystal's structure and ground state.", "Pr is calculated as trivalent, with its 4f electrons held in the core, so their moment and levels are left out. Its PAW file is pslibrary's, regenerated with an added f projector that was set by agreement with VASP."], "caution": "Some of these results are doubtful; see the notes after them.", "values": {"sites": {"Pr": {"Vzz_1e21_V_per_m2": null}, "Cd": {"Vzz_1e21_V_per_m2": -3.61, "asymmetry": 0.71}, "Ga1": {"Vzz_1e21_V_per_m2": 1.68, "asymmetry": 0.0, "Vzz_axis": "along c", "isotope": "69Ga", "quadrupole_coupling_size_MHz": 6.93, "highest_NQR_line_MHz": 3.47}, "Ga2": {"Vzz_1e21_V_per_m2": -6.86, "asymmetry": 0.0, "Vzz_axis": "along c", "isotope": "69Ga", "quadrupole_coupling_size_MHz": 28.3, "highest_NQR_line_MHz": 14.2}}}, "structure": {"cell": {"a": 7.445, "c": 4.517}, "sites": [["Pr", "3f", 0.4201, 0, 0], ["Cd", "3g", 0.7533, 0, 0.5], ["Ga", "1a", 0, 0, 0], ["Ga", "2d", "1/3", "2/3", 0.5]], "relaxed_in": "r²SCAN", "starting_structure": "a calculated one from the Materials Project"}, "ground_state": {"method": "r²SCAN", "program": "our DFT code", "energy_above_hull_meV_per_atom": 9, "magnetic_order_without_4f_moments": "none"}, "notes_on_the_results": {"notes": ["In 10²¹ V/m², Vzz comes out as −9.33 (asymmetry 0.96) at Pr. That isn't given as a value, since the 4f electrons are frozen as a round shell, which leaves out their own gradient.", "By Löwdin's projections, Ga1's p orbital along the axis of Vzz holds 1.11 electrons, and the two across it 1.01 each on average; Ga2's p orbital along the axis of Vzz holds 0.96 electrons, and the two across it 0.96 each on average. These counts move charge from anions to cations, so they compare only between sites with like neighbours, and to about 0.03 electron. In our tests an imbalance of under 0.2 electron followed the gradient poorly.", "At Cd, a coarser mesh of k-points may change the gradient by up to a quarter, or by 0.04 × 10²¹ V/m² where it is small.", "Where the asymmetry is near 1, Vzz's sign and axis say little."]}, "run_times": {"this_property": ["Our DFT code, r²SCAN single point with electric field gradients (9 atoms, 2,178 k-points): 22 s on 16 vCPUs (AMD EPYC).", "Our DFT code, r²SCAN single point with electric field gradients (9 atoms, 1,134 k-points): 39 s on 4 vCPUs (AMD EPYC).", "Our DFT code, r²SCAN single point (9 atoms, 539 k-points): 33 s on 4 vCPUs (AMD EPYC).", "Together these used 11 vCPU-minutes."]}}